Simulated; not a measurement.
{"film": "amorphous In–Ga–Zn oxide (In:Ga:Zn = 2:3:1)", "defect": "an oxygen vacancy", "method": "Plane-wave PAW DFT in VASP 6.6.1, with the potentials In_d, Ga_d_GW, Zn, O and H, at 450 eV, in a periodic amorphous cell of about 72 metal atoms, made self-consistent at the one k-point (¼, ¼, ¼). Each run begins with a rough one in PBEsol, which in a charged cell gives a BRMIX warning, as it starts from neutral atoms. Every run is a single point at a structure that r²SCAN relaxed in our DFT code, in a cell that a learned potential had quenched. A defect's structure is a minimum from a search about one site. It needn't be the lowest there, nor its charge the stable one. The cell has one defect for about 100 O, and a uniform background cancels any charge. Its O are matched to the perfect film's by the least movement, which also names any vacant site, and a distance from the defect is from the nearest of that site and its H. r²SCAN and LAK are meta-GGAs, and HSE06 is a screened hybrid. A shift is a core electron's binding energy, as XPS sees it, less its element's mean in the perfect cell. An initial-state shift has no hole, and is that of the depth of r²SCAN's 1s level, for the metals too. A shift with the hole comes from the cost in total energy of taking an electron from one atom's O 1s, In 3d, Ga 2p or Zn 2p shell and out of the cell, while the valence electrons relax, without spin, and the atoms and the other core electrons are held. That cost less the 1s level's depth is set against its mean over eight O, or two atoms of that metal, drawn at random from the perfect cell, and the difference is added to the initial-state shift. A defect's cell is aligned with the perfect one on the levels of the half of the atoms that lie furthest from the defect. The atoms described are any hydroxyl's O, the nearest metal to any H on metal and, where electrons are trapped, the nearby metal or pair of metals whose spheres gain most s electrons in r²SCAN. Beside an H, those must also match the metals that hold the electrons in our DFT code. If that leaves no O or no metal, the most changed one is added, which is that within 4 Å whose 1s level the defect moves most, up or down. In, Ga and Zn count as bonded to O within 2.65, 2.35 and 2.5 Å, and to H within 2.45, 2.2 and 2.25, and H to O within 1.3.", "film's_making": "The film is modelled by 8 cubic, periodic and stoichiometric cells of 174 atoms, with no surface and no hydrogen of their own. A learned potential cooled each from a melt, at 10 K/ps from 1,900 to 700 K, at no pressure. r²SCAN relaxed the cells to zero pressure, though a cube keeps a shear stress of about 1 GPa, and aged them: it put a vacancy (neutral, and +2) or a proton at each O, or a hydride beside each metal atom, relaxed, undid that and relaxed again, and kept any form that was over 0.04 eV lower with no O–O or metal–metal bond. A wider search can still find lower ones. A sputtered or ALD film isn't made so, and its structure may differ.", "known_errors": "An initial-state shift can have the wrong sign beside a defect: in our first 450 or so defects, r²SCAN's hole added 0.4 to 1.0 eV at a hydroxyl, and took 0.3 to 1.0 eV from a metal with trapped electrons, 0.2 ± 0.1 from a hydride's metal and 0.1 ± 0.2 from an O beside a vacancy. Beside a charged defect that was alone, with no free carriers, the shifts would be roughly 0.2 eV higher for each positive charge and lower for each negative one, which can be 100% of them, and that isn't added. The few drawn atoms leave the zero of the shifts with a hole unsure by about 0.04 eV, or 8% of a shift of 0.5 eV. In five defects' cells, a cutoff of 600 eV or four k-points moved r²SCAN's shifts by at most 0.01 eV, or 2% of their mean size. Between gases, such shifts were within about 5% of those of PySCF with all electrons, though each metal had only two or three gases. No larger cell was tried, and no second code has repeated a film.", "lab_check": "Against hydroxyls' measured O 1s shifts in eight crystalline hydroxides and oxyhydroxides, r²SCAN's were 14% (0.16 eV) off on average, mostly too small, which passes our bar of 25%. LAK's and HSE06's were 12% off. In amorphous InGaZnO₄, ZnGa₂O₄ and ZnAl₂O₄, seven separations of O 1s from a metal's line, less the same in that metal's own oxide, were 92% (0.23 eV) off in r²SCAN, which misses that bar, though the sources themselves scatter by 0.1 to 0.3 eV. The shifts of metal–metal bonds in GaSe and InSe had the right sign and were 33% too small, but are too few for a test. No shift at a vacancy or a hydride was checked.", "series": "XPS shifts: oxygen vacancies in amorphous In–Ga–Zn oxide (In:Ga:Zn = 2:3:1)", "cell": {"name": "cell 3, site 169", "atoms_with_no_defect": "In24 Ga36 Zn12 O102", "side_Å": 12.95, "film's_density_g/cm³": 5.81}, "charge": "0", "metals_about_the_vacant_site_in_the_perfect_film": "InGa2", "atoms_within_4_Å_of_the_defect_or_described_below,_by_their_numbers_in_this_cell,_xyz_in_Å": "the vacant site: 0.00 0.00 0.00; In 9: -0.01 -1.13 1.17; Ga 42: -0.80 1.62 0.32; O 172: -0.13 1.26 -1.53; Ga 54: -1.06 -0.43 -1.72; O 147: -2.51 0.75 -0.09; O 151: 0.87 2.49 0.91; In 12: 1.95 1.71 -1.19; O 161: 1.16 -0.07 2.62; O 111: 1.42 -2.53 0.19; O 152: -1.86 -1.96 -1.11; O 107: 0.30 -1.52 -2.66; O 115: 2.85 -0.32 -1.48; O 160: -2.24 -0.63 2.59; In 3: 2.14 -2.25 -1.78; Ga 45: -3.42 -0.08 1.25; O 89: -0.96 -2.96 1.90; O 155: -1.69 3.27 0.07; In 17: 2.37 1.61 2.35; O 119: 3.39 1.48 0.40; O 158: -2.13 0.08 -3.17", "about_this_form": ["In r²SCAN this form's highest filled level lies 0.3 to 0.7 eV under the conduction edge. "], "atoms": [{"line": "O 1s of atom 172", "is": "the most changed O within 4 Å", "neighbours_(and_how_many_O_each_metal_has)": "Ga at 1.94 Å (4 O), Ga at 2.00 Å (4 O), In at 2.16 Å (6 O), In at 2.52 Å (6 O)", "from_the_defect_Å": 1.98, "in_the_perfect_film": "Ga at 1.96 Å (5 O), In at 2.10 Å (6 O), In at 2.28 Å (6 O), In at 2.37 Å (6 O)", "moved_from_there_Å": 0.75, "initial-state_shift_in_r²SCAN_eV": 0.56, "of_which_the_change_from_the_perfect_film_eV": 0.71, "shift_with_the_hole_eV": {"r²SCAN": 0.14, "LAK": 0.11, "HSE06": 0.13}}, {"line": "In 3d of atom 9", "is": "a metal with a share of the trapped electrons", "neighbours": "O at 2.14, 2.19 and 2.23 Å; nearest metal Ga at 2.99 Å", "from_the_defect_Å": 1.63, "in_the_perfect_film": "O at 2.05, 2.08, 2.10 and 2.14 Å; nearest metal Ga at 3.24 Å", "moved_from_there_Å": 0.49, "s_electrons_gained_in_r²SCAN": 0.16, "initial-state_shift_in_r²SCAN_eV": -0.01, "of_which_the_change_from_the_perfect_film_eV": -0.11, "shift_with_the_hole_eV": {"r²SCAN": -0.78, "LAK": -0.82, "HSE06": -0.88}}, {"line": "Ga 2p of atom 42", "is": "a metal with a share of the trapped electrons", "neighbours": "O at 1.90, 1.97, 1.97 and 2.00 Å; nearest metal Ga at 2.91 Å", "from_the_defect_Å": 1.83, "in_the_perfect_film": "O at 1.89, 1.94, 1.96, 1.97 and 1.99 Å; nearest metal Ga at 2.91 Å", "moved_from_there_Å": 0.23, "s_electrons_gained_in_r²SCAN": 0.05, "initial-state_shift_in_r²SCAN_eV": 0.32, "of_which_the_change_from_the_perfect_film_eV": 0.34, "shift_with_the_hole_eV": {"r²SCAN": -0.37, "LAK": -0.39, "HSE06": -0.39}}], "other_atoms_within_4_Å": {"columns": "the atom (and its neighbours), its distance from the defect in Å, its initial-state shift in r²SCAN, and the change in that from the perfect film, in eV", "rows": ["Ga 54 (4 O) 2.06 0.08 0.22", "O 147 (Ga2Zn) 2.62 0.06 0.15", "O 151 (In2Ga2) 2.79 0.33 0.25", "In 12 (6 O) 2.86 0.18 0.16", "O 161 (In3) 2.86 -0.63 -0.29", "O 111 (In3Ga) 2.91 -0.17 -0.18", "O 152 (In2Ga) 2.92 -0.67 0.15", "O 107 (In2GaZn) 3.08 -0.01 -0.05", "O 115 (In3Zn) 3.23 -0.30 -0.01", "O 160 (InGa2) 3.49 0.00 -0.07", "In 3 (6 O) 3.58 0.19 -0.07", "Ga 45 (4 O) 3.64 -0.04 -0.01", "O 89 (In2Ga) 3.65 -0.27 -0.22", "O 155 (In2GaZn) 3.68 -0.41 0.14", "In 17 (6 O) 3.71 -0.27 0.01", "O 119 (In2Zn2) 3.72 -0.10 -0.04", "O 158 (InGaZn) 3.82 -0.21 -0.21"]}, "initial-state_shifts_in_r²SCAN_of_the_cell's_101_O": {"mean_change_from_the_perfect_film_of_the_13_within_4_Å_eV": 0.03, "greatest_eV": {"here": 0.83, "at_the_same_sites_in_the_perfect_film": 0.82}, "number_over_+0.8_eV": {"here": 1, "at_the_same_sites_in_the_perfect_film": 3}}, "mean_seconds_for_one_hole_on_16_vCPUs,_with_the_last_two_starting_from_r²SCAN's_orbitals": {"the start in PBEsol": 212, "r²SCAN": 398, "LAK": 501, "HSE06": 2691}, "run_times": ["r²SCAN ground state, with core levels and field gradients, in VASP, 2 runs (173 to 174 atoms): 784 to 805 s each on 16 vCPUs (AMD EPYC).", "single points with a core hole in r²SCAN, then LAK, then HSE06, in VASP, 3 runs (173 atoms): 3,050 to 4,242 s each on 16 vCPUs (AMD EPYC, Intel Xeon).", "LAK ground state, with core levels and field gradients, in VASP (173 atoms): 829 s on 16 vCPUs (AMD EPYC).", "HSE06 ground state, with core levels and field gradients, in VASP (173 atoms): 3,460 s on 16 vCPUs (AMD EPYC)."]}